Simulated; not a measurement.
{"subject": "Segregation of S in place of Al to the Σ5 (310)[001] symmetric tilt boundary of NiAl (CsCl type)", "series": ["Guests in place of Al at the Σ5 (310)[001] symmetric tilt boundary of NiAl (CsCl type), in which the guest changes", "S in place of Al at the grain boundaries of NiAl (CsCl type), in which the boundary changes"], "method": "Plane-wave PAW r²SCAN, at a cutoff of 480 eV, with no spin–orbit coupling, zero-point energy or entropy. The periodic cell has 168 sites and one guest for every 0.78 nm² of the boundary, 8.6 Å from its images. Its size is fixed, and its second boundary, whose atoms are held, is 13.1 Å away. The learned potential PET-MAD proposed forms at the boundary from 34 starts. r²SCAN relaxed 4 of those forms, mostly the likeliest to be lowest. The perfect crystal, in a cell of 128 sites, was searched likewise. Throughout, the perfect crystal included, the guest replaces one Al atom. It may prefer another sort of site, which isn't compared here. A guest beside a vacancy wasn't tried, and a large one may lie lower there. Relaxations ran to 0.015 eV/Å, looser than the program's default, on 5 k-points with a Gaussian smearing of 0.25 eV. Each energy is a single point on 28 k-points, at a smearing of 0.15 eV, with a search for lower electronic states, extrapolated to no smearing. In those the program solves a few k-points and interpolates to the rest, which isn't its default, and the search's trials take a coarser mesh. The other cells' meshes are about as dense. The other methods are such single points on r²SCAN's lowest structures, scaled to their own volume of NiAl: PBEsol (360 eV, lengths × 0.9993) and RPBE (360 eV, lengths × 1.0186). Neighbours are an element's atoms up to 1.25 times as far as its nearest. A Bader charge is left out where the program warned that the basins are ill-defined. A segregation energy is a form's energy less that of the guest's lowest form in the perfect crystal, so a negative one means that the boundary binds it. Whether the guest would dissolve or precipitate isn't tested.", "known_errors": "In our tests on 6 cases in conducting compounds, twice the area moved the lowest segregation energy by 0.03 eV on average (3% of the mean size, and at most 0.05 eV), and the change in the work of separation by 0.02 eV on average (2% of the mean size, and at most 0.03 eV). Harder searches on other potentials found a form over 0.05 eV lower, in the bulk or at the boundary, in 1 of 20 random cases, and on the faces in 1 of 20. The wider cells were of NiAl, RuAl and TiN, the searches were in those, ZrN and TaN, and neither had a silicide or an antisite.", "lab_check": "Too few measurements could be compared to pass or fail our segregation energies in conducting compounds. Against the only one, a loosely measured free energy in NiAl, r²SCAN bound the guest too strongly, by 438% of the measured size.", "clean_boundary": {"method": "r²SCAN", "crystal": "CsCl type", "sigma": 5, "disorientation_deg": 36.87, "energy_J_m2": 1.22, "excess_volume_A": 0.39, "work_of_separation_J_m2": 3.52, "roomiest_hole_radius_A": 2.18, "roomiest_hole_radius_in_the_bulk_A": 1.6, "repeat_in_coincidence_cells": 1, "found_by": "A search of 664 trials on interatomic potentials, ranked by the learned PET-MAD, varied the grains' slide, the boundary's number of atoms and its repeat, at the crystal's composition. r²SCAN relaxed the lowest candidates, and this is the lowest of those that ended soundly, or the simplest that ties with it."}, "in_the_perfect_crystal": [{"form": "in place of Al", "r²SCAN": {"site_without_the_guest": {"neighbours": "8 Ni at a mean 2.48 Å and 6 Al at a mean 2.86 Å", "Voronoi_volume_A3": 11.7}, "guest_to_neighbours_A": {"Ni": [2.27, 2.28, 2.42, 2.43, 2.45, 2.47, 2.7, 2.74], "Al": [2.77, 2.78, 2.91, 2.95, 3.06, 3.07]}, "guest_Voronoi_volume_A3": 11.6, "largest_move_of_the_host_A": 0.08, "guest_Bader_charge_e": -0.79}}], "at_the_boundary": [{"form": "in place of Al, 1.3 Å from the plane", "such_places_per_nm2": 7.71, "r²SCAN": {"site_without_the_guest": {"neighbours": "6 Ni at a mean 2.48 Å and 6 Al at a mean 2.79 Å", "Voronoi_volume_A3": 12.9}, "guest_off_that_site_A": 0.35, "guest_to_neighbours_A": {"Ni": [2.24, 2.24, 2.3, 2.3], "Al": [2.45, 2.6, 2.87, 2.94, 2.94]}, "guest_Voronoi_volume_A3": 12.8, "largest_move_of_the_host_A": 0.3, "segregation_energy_eV": -1.66}}, {"form": "off its site, 0.2 Å from the plane, with one Al site left empty 1.8 Å away", "such_places_per_nm2": 7.71, "r²SCAN": {"site_without_the_guest": {"neighbours": "8 Ni at a mean 2.51 Å and 5 Al at a mean 2.89 Å", "Voronoi_volume_A3": 12.5}, "guest_off_that_site_A": 1.75, "guest_to_neighbours_A": {"Ni": [2.2, 2.2, 2.29, 2.3, 2.32, 2.32], "Al": [2.46]}, "guest_Voronoi_volume_A3": 12.4, "largest_move_of_the_host_A": 0.26, "segregation_energy_eV": -1.19}}, {"form": "in place of Al, on the plane (the roomiest site)", "such_places_per_nm2": 3.86, "r²SCAN": {"site_without_the_guest": {"neighbours": "8 Ni at a mean 2.59 Å and 6 Al at a mean 2.96 Å", "Voronoi_volume_A3": 13.8}, "guest_off_that_site_A": 0.54, "guest_to_neighbours_A": {"Ni": [2.24, 2.24, 2.25, 2.25], "Al": [2.94, 2.94, 3.0, 3.01, 3.43, 3.44, 3.67, 3.68]}, "guest_Voronoi_volume_A3": 14.0, "largest_move_of_the_host_A": 0.15, "guest_Bader_charge_e": -0.7, "segregation_energy_eV": -0.83}}, {"form": "in place of Al, 2.9 Å from the plane (the tightest site)", "such_places_per_nm2": 7.71, "r²SCAN": {"site_without_the_guest": {"neighbours": "8 Ni at a mean 2.45 Å and 6 Al at a mean 2.90 Å", "Voronoi_volume_A3": 11.5}, "guest_to_neighbours_A": {"Ni": [2.26, 2.26, 2.31, 2.31, 2.36, 2.36, 2.44, 2.44], "Al": [2.84, 2.93, 2.93, 3.01, 3.01, 3.23]}, "guest_Voronoi_volume_A3": 10.5, "largest_move_of_the_host_A": 0.21, "segregation_energy_eV": -0.37}}], "lowest_form": {"segregation_energy_eV": {"r²SCAN": -1.66, "PBEsol": -1.47, "RPBE": -1.41}, "agreement": "The methods agree on the sign. In r²SCAN, PBEsol and RPBE the boundary binds the guest. They span 0.25 eV, or 15% of the largest."}, "cohesion": {"method": "The cell is parted at the weakest cut that was found for the clean boundary (others may be as weak) by 13 Å of vacuum, with a dipole correction, and relaxed. The change in the work of separation is the guest's energy on the faces less that in its lowest form at the boundary (Rice and Wang's measure), so a positive one strengthens it and a negative one embrittles it. This is ideal brittle parting, with no plasticity, and it matters only as far as the guest gathers there. r²SCAN relaxed 7 of the potential's forms on the faces.", "lab_check": "Too few measurements could be compared to pass or fail our changes to cohesion in conducting compounds. r²SCAN had the right sign for 0 of 2 guests that mechanical tests find to strengthen NiAl's boundaries, or for 2 of 2 with the guest left where the cut finds it. No other compound was checked.", "doubts": ["Some of these results are doubtful; see the notes after them."], "with_the_guest_in_its_lowest_form_on_or_just_under_either_face": {"form": "0.6 Å beyond the outermost plane of a face that ends in Al and Ni, with one Al site left empty 2.8 Å away", "r²SCAN": {"site_without_the_guest": {"neighbours": "4 Ni at a mean 2.41 Å and 4 Al at a mean 2.88 Å"}, "guest_off_that_site_A": 2.76, "guest_to_neighbours_A": {"Ni": [2.21, 2.21, 2.27, 2.27], "Al": [2.68]}, "largest_move_of_the_host_A": 0.1, "guest_Bader_charge_e": -0.75, "change_in_work_function_eV": 0.18, "segregation_energy_eV": -4.26}, "change_in_work_of_separation_eV_per_guest": {"r²SCAN": -2.6, "PBEsol": -2.27, "RPBE": -2.4}, "at_this_coverage": {"r²SCAN": {"J_m2": -0.54, "percent_of_the_clean_work": -15.2}}, "agreement": "The methods agree on the sign. In r²SCAN, PBEsol and RPBE it lowers the work of separation of the boundary. They span 0.33 eV, or 13% of the largest."}, "with_the_guest_left_where_that_cut_finds_it": {"form": "0.7 Å beyond the outermost plane of a face that ends in Al and Ni, with one Al site left empty on the other face", "r²SCAN": {"site_without_the_guest": {"neighbours": "6 Ni at a mean 2.46 Å and 4 Al at a mean 2.87 Å"}, "guest_to_neighbours_A": {"Ni": [2.19, 2.19, 2.31, 2.31], "Al": [2.75, 2.99]}, "largest_move_of_the_host_A": 0.33, "guest_Bader_charge_e": -0.74, "change_in_work_function_eV": 0.07, "segregation_energy_eV": -2.83}, "change_in_work_of_separation_eV_per_guest": {"r²SCAN": -1.16, "PBEsol": -0.86, "RPBE": -1.07}, "at_this_coverage": {"r²SCAN": {"J_m2": -0.24, "percent_of_the_clean_work": -6.8}}, "agreement": "The methods agree on the sign. In r²SCAN, PBEsol and RPBE it lowers the work of this parting, which isn't the easiest. They span 0.30 eV, or 26% of the largest."}, "notes_on_the_results": {"doubts": ["In r²SCAN, on the faces, the cell without the guest is magnetic, which may be an artefact."]}}, "structure": {"about": "The lowest form at the boundary, relaxed in r²SCAN, in Å, from the guest outwards. The boundary is normal to z.", "cell": [[8.591, 0.0, 0.0], [0.0, 9.056, 0.0], [0.0, 0.0, 26.144]], "atoms": "S 0.00 0.00 0.00; Ni 1.49 -1.55 -0.61; Ni -1.49 -1.55 -0.61; Ni -1.33 1.20 -1.44; Ni 1.32 1.20 -1.44; Al 0.00 0.42 2.41; Al 0.00 -0.65 -2.52; Al 0.00 -2.48 1.45; Al 2.91 0.34 0.16; Al -2.91 0.34 0.16; Al 0.00 3.04 -0.33; Ni -1.62 2.23 1.49; Ni 1.62 2.23 1.49; Al 0.00 -3.34 -1.48; Al 2.87 -0.61 -2.45; Al -2.87 -0.61 -2.45; Ni -1.39 -1.46 3.35; Ni 1.39 -1.46 3.35; Al 0.00 2.11 -3.32; Al -2.87 0.38 2.67; Al 2.87 0.38 2.67; Al 2.87 -2.32 1.41; Al -2.87 -2.32 1.41; Al 2.87 3.01 -0.48; Al -2.87 3.01 -0.48; Ni 1.44 -2.44 -3.31; Ni -1.44 -2.44 -3.31; Ni 1.47 -4.17 0.25; Ni -1.47 -4.17 0.25; Al 0.00 3.09 3.21; Ni 1.42 0.31 -4.27; Ni -1.43 0.31 -4.27; Ni 4.29 -1.55 -0.61; Al 2.87 -3.34 -1.51; Al -2.88 -3.34 -1.51; Ni -1.39 1.30 4.30; Ni 1.39 1.30 4.30; Ni 1.40 3.88 -2.30; Ni -1.40 3.88 -2.30; Ni 4.29 1.23 -1.58; Al 2.82 2.10 -3.29; Al -2.83 2.10 -3.29; Ni 4.30 2.10 1.43; Ni -1.48 -4.14 2.61; Ni 1.48 -4.14 2.61; Al 0.00 -0.54 5.21; Al 0.00 -1.53 -5.14; Al -2.90 3.08 3.34; Al 2.90 3.08 3.34; Al 0.00 -3.26 4.31; Ni 4.30 -1.49 3.43; Ni 4.29 -2.44 -3.32; Al 0.00 -4.26 -4.17; Al 2.84 -0.55 5.24; Al -2.84 -0.55 5.24; Ni 4.29 -4.19 0.25; Ni 4.29 0.33 -4.25; Al 2.86 -1.51 -5.12; Al -2.87 -1.51 -5.12; Ni 1.43 3.00 -5.12; Ni -1.43 3.00 -5.12; Al 2.85 -3.24 4.34; Al -2.86 -3.24 4.34; Al 0.00 1.23 -6.07; Ni 4.29 3.87 -2.33; Ni 4.30 1.28 4.39; Ni -4.30 -4.10 2.61; Al 0.00 2.17 6.12; Al 2.85 -4.27 -4.17; Al -2.86 -4.27 -4.17; Ni 1.42 3.96 5.15; Ni -1.42 3.96 5.15; Ni 1.41 -2.35 6.13; Ni -1.41 -2.35 6.13; Al 2.86 1.23 -6.06; Al -2.87 1.23 -6.06; Ni 1.43 -3.35 -5.98; Ni -1.44 -3.35 -5.98; Al 2.85 2.17 6.13; Al -2.85 2.17 6.13; Ni 1.43 -0.60 -6.94; Ni -1.44 -0.60 -6.94; Ni 1.42 0.36 7.07; Ni -1.42 0.36 7.07; Ni 4.29 3.00 -5.10; Ni 4.30 3.97 5.18; Ni 4.29 -2.36 6.14; Al 0.00 3.91 -6.92; Al 0.00 -1.46 7.95; Ni 4.29 -3.35 -5.97; Al 0.00 -4.20 7.00; Al 0.00 -2.42 -7.81; Ni 4.29 -0.59 -6.93; Ni 4.29 0.36 7.06; Ni 1.43 2.14 -7.92; Ni -1.44 2.14 -7.92; Al 2.86 3.90 -6.91; Al -2.87 3.90 -6.91; Al 2.86 -1.46 7.94; Al -2.86 -1.46 7.94; Ni 1.43 3.06 7.93; Ni -1.43 3.06 7.93; Al 2.85 -4.19 7.00; Al -2.86 -4.19 7.00; Al 2.86 -2.42 -7.80; Al -2.87 -2.42 -7.80; Al 0.00 0.31 -8.75; Al 0.00 1.26 8.88; Al 2.86 0.31 -8.75; Al -2.87 0.31 -8.75; Ni 4.29 2.14 -7.92; Al 2.86 1.27 8.88; Al -2.87 1.27 8.88; Ni 4.29 3.06 7.92; Ni 1.43 -3.30 8.81; Ni -1.43 -3.30 8.81; Ni 1.43 -4.27 -8.69; Ni -1.44 -4.27 -8.69; Ni 1.43 -1.46 -9.65; Ni -1.44 -1.46 -9.65; Ni 1.43 -0.56 9.76; Ni -1.43 -0.56 9.76; Al 0.00 3.03 -9.81; Ni 4.29 -3.29 8.80; Al 0.00 3.94 9.74; Ni 4.29 -4.27 -8.68; Ni 1.43 1.17 -10.48; Ni -1.44 1.17 -10.48; Al 2.86 3.03 -9.81; Al -2.87 3.03 -9.81; Ni 4.29 -1.46 -9.65; Ni 4.29 -0.56 9.75; Al 2.86 3.94 9.73; Al -2.87 3.94 9.73; Al 0.00 -2.39 10.64; Al 0.00 -3.32 -10.38; Ni 1.43 2.16 10.74; Ni -1.44 2.16 10.74; Al 2.86 -2.39 10.63; Al -2.87 -2.39 10.63; Al 2.86 -3.32 -10.38; Al -2.87 -3.32 -10.38; Ni 4.29 1.17 -10.48; Al 0.00 0.33 11.57; Al 0.00 -0.63 -11.66; Ni 4.29 2.16 10.74; Al 2.86 0.33 11.57; Al -2.87 0.33 11.57; Al 2.86 -0.63 -11.66; Al -2.87 -0.63 -11.66; Ni 1.43 -4.25 11.51; Ni -1.44 -4.25 11.51; Ni 1.43 4.04 -11.66; Ni -1.44 4.04 -11.66; Ni 1.43 -1.45 12.48; Ni -1.44 -1.45 12.48; Ni 1.43 1.17 -12.84; Ni -1.44 1.17 -12.84; Al 0.00 3.03 12.63; Ni 4.29 -4.25 11.51; Ni 4.29 4.04 -11.66; Ni 4.29 -1.45 12.48; Al 2.86 3.03 12.63; Al -2.87 3.03 12.63; Al 0.00 -3.32 -12.93; Ni 4.29 1.17 -12.84; Al 2.86 -3.32 -12.93; Al -2.87 -3.32 -12.93"}, "run_times": ["relaxations with the learned potential PET-MAD, which propose the guest's sites, 3 runs (128 to 168 atoms): 72 to 200 s each on 16 vCPUs (AMD EPYC, Intel Xeon).", "r²SCAN relaxation, 8 runs (128 to 168 atoms): 86 to 317 s each on 8 vCPUs (AMD EPYC).", "r²SCAN single point, with a search for lower electronic states, in the DFT code, 5 runs (128 to 168 atoms): 30 to 125 s each on one H200.", "r²SCAN single point, with a search for lower electronic states, in the DFT code (128 atoms): 279 s on 16 vCPUs (AMD EPYC).", "PBEsol stresses of the perfect crystal, for its lattice, in the DFT code (2 atoms): 5 s on 16 vCPUs (AMD EPYC).", "PBEsol single point, with a search for lower electronic states, in the DFT code, 2 runs (128 atoms): 56 to 85 s each on 16 vCPUs (AMD EPYC).", "RPBE stresses of the perfect crystal, for its lattice, in the DFT code (2 atoms): 7 s on 16 vCPUs (AMD EPYC).", "RPBE single point, with a search for lower electronic states, in the DFT code, 2 runs (128 atoms): 67 to 88 s each on 16 vCPUs (AMD EPYC).", "r²SCAN single point, with a search for lower electronic states, in the DFT code, 4 runs (168 atoms): 42 to 107 s each on one H100.", "PBEsol single point, with a search for lower electronic states, in the DFT code, 2 runs (168 atoms): 24 to 32 s each on one H100.", "PBEsol single point, with a search for lower electronic states, in the DFT code, 3 runs (168 atoms): 26 to 36 s each on one H200.", "RPBE single point, with a search for lower electronic states, in the DFT code, 2 runs (168 atoms): 22 to 34 s each on one H100.", "RPBE single point, with a search for lower electronic states, in the DFT code, 3 runs (168 atoms): 21 to 38 s each on one H200.", "r²SCAN relaxation, 8 runs (168 atoms): 24 to 32 s each on one H200.", "r²SCAN relaxation, 3 runs (168 atoms): 24 to 34 s each on one H100."]}